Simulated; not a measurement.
{"formula": "AuVI6", "space_group": "C2/m", "property": "electric field gradients and quadrupole couplings", "method": {"name": "r²SCAN+U+rVV10 (U = 1 eV on V)", "program": "dft", "known_error": "These runs use the DFT code's usual PAW data, as the ground state did."}, "notes": ["The gradients are for atoms at rest. Vzz is the tensor's principal value of largest size. A coupling is the size of eQVzz/h, for the isotope's tabulated quadrupole moment Q (Stone, IAEA, INDC(NDS)-0833, 2021). A site's number counts its element's sites in the structure's order.", "Spin–orbit coupling is left out, which can move the gradients at and beside Au and I. In our tests it moved some heavy elements' by next to nothing, and Bi's in Bi₂Se₃ by over half.", "The gradients are those of the magnetic state, whose order, uneven filling of the orbitals or slight distortion can give a site a gradient or an asymmetry that the structure's symmetry forbids. Where it makes a site's atoms differ, the largest is given. An NQR line leaves out the hyperfine field of that order, which would split it.", "The remaining notes are on the crystal's structure and ground state.", "r²SCAN+U+rVV10 can choose the wrong magnetic order, or give one to a crystal that really has none."], "caution": "Some of these results are doubtful; see the notes after them.", "values": {"sites": {"Au": {"Vzz_1e21_V_per_m2": 4.85, "asymmetry": 0.03, "Vzz_axis": "at 90° to its shortest bond (to I)", "isotope": "197Au", "quadrupole_coupling_size_MHz": 64.2, "highest_NQR_line_MHz": 32.1}, "V": {"Vzz_1e21_V_per_m2": 5.48, "asymmetry": 0.97, "isotope": "51V", "quadrupole_coupling_size_MHz": 6.89, "highest_NQR_line_MHz": 1.33}, "I1": {"Vzz_1e21_V_per_m2": 24.0, "asymmetry": 0.71, "isotope": "127I", "quadrupole_coupling_size_MHz": 399, "highest_NQR_line_MHz": 111}, "I2": {"Vzz_1e21_V_per_m2": 66.0, "asymmetry": 0.78, "isotope": "127I", "quadrupole_coupling_size_MHz": 1099, "highest_NQR_line_MHz": 301}}}, "structure": {"cell": {"a": 7.332, "b": 11.469, "c": 7.912, "beta": 121.61}, "sites": [["Au", "2a", 0, 0, 0], ["V", "2c", 0, 0, 0.5], ["I", "4i", 0.4324, 0, 0.7174], ["I", "8j", 0.0072, 0.1657, 0.2424]], "relaxed_in": "r²SCAN+U+rVV10 (U = 1 eV on V)", "starting_structure": "a calculated one from the Alexandria database"}, "ground_state": {"method": "r²SCAN+U+rVV10", "program": "dft", "energy_above_hull_meV_per_atom": 59, "magnetic_order": "antiferromagnetic", "kind_of_order_is_decided_in_this_method": false}, "notes_on_the_results": {"notes": ["By Löwdin's projections in the DFT code, Au's d orbitals hold 9.56 electrons, and dxy + dx²−y² − (dxz + dyz)/2 − dz² is −0.35, with z along the axis of Vzz. These counts move charge from anions to cations, so they compare only between sites with like neighbours, and to about 0.03 electron. A positive imbalance makes Vzz more positive, but uneven p orbitals, which aren't counted, often outweigh it.", "The gradient at Au is less sure than the known error says. Those of linear gold(I) were 11 to 38% too small, and those of square-planar gold(III) up to 1.9 mm/s off, most of all where the measured one is near zero.", "At V, I1 and I2, a coarser mesh of k-points may change the gradient by up to a quarter, or by 0.04 × 10²¹ V/m² where it is small.", "Where the asymmetry is near 1, Vzz's sign and axis say little.", "The remaining notes are on the crystal's structure and ground state.", "The magnetic order is undecided, since the lowest states are too close to rank with confidence.", "The electrons with a U may settle in several states, and this is the lowest that a search found in this cell.", "The crystal comes out as a metal with its U, which suits insulators: a U favours moments, and an order of charges or orbitals that would open a gap can be missed."]}, "run_times": {"this_property": ["r²SCAN+U+rVV10 single point with electric field gradients (16 atoms, 360 k-points, spin-polarised): 4.6 min on 16 vCPUs (Intel Xeon).", "r²SCAN+U+rVV10 single point with electric field gradients on a coarser k-mesh as a check (16 atoms, 180 k-points, spin-polarised): 3.1 min on 16 vCPUs (Intel Xeon).", "r²SCAN+U+rVV10 single point (16 atoms, 180 k-points, spin-polarised): 2.5 min on 16 vCPUs (Intel Xeon).", "Together these used 2.7 vCPU-hours."]}}